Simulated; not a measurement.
{"formula": "SnS", "space_group": "Cmc2_1", "property": "refractive index and optical absorption", "method": {"name": "r²SCAN+rVV10 by independent particles, moved to HSE06's gap, without excitons, local fields, phonons or spin–orbit coupling", "program": "dft", "known_error": "In our tests on 54 crystals with direct gaps over 1.2 eV, it missed the refractive index measured below the gap by 3% on average, while Abbe numbers were about a quarter too high, and absorption near the edge was often only half the measured."}, "notes": ["Local fields would lower the index and the absorption most for light polarised perpendicular to its layers. In our tests on four layered semiconductors, that index less the one within the layers was 0.2 to 0.6 too high, so a large birefringence may be half the real one, and a small one many times too small or of the wrong sign.", "The onsets share the error of HSE06's gap. In our tests on 150 semiconductors to which it gave 1 to 4 eV, HSE06 missed the measured gap by 0.3 eV on average, and was up to about 1 eV too narrow in ionic ones.", "Coordinates of k are in the reciprocal axes of the conventional cell.", "The remaining notes are on the crystal's structure and ground state.", "A real form can lie above another if it is made at high pressure or temperature. DFT can also misrank two forms, as r²SCAN puts rutile above anatase, and hcp Co above bcc."], "caution": "Some of these results are doubtful; see the notes after them.", "structure": {"cell": {"a": 3.977, "b": 11.472, "c": 4.328}, "sites": [["Sn", "4a", 0, 0.1212, 0], ["S", "4a", 0, 0.3451, 0.103]], "relaxed_in": "r²SCAN+rVV10", "starting_structure": "a calculated one from the Alexandria database"}, "values": {"refractive_index_at_long_wavelengths": 3.43, "electronic_permittivity": 11.8, "refractive_index_at_589_nm": 4.38, "refractive_index_at_589_nm_by_polarisation": {"along a": 4.21, "along b": 4.52, "along c": 4.42}, "birefringence_at_long_wavelengths": 0.162, "birefringence_at_589_nm": 0.309, "abbe_number": null, "onset_of_direct_absorption_at_1_per_μm_eV": 1.6, "onset_above_band_gap_eV": 0.2, "onset_of_direct_absorption_at_10_per_μm_eV": 2.19, "direct_absorption_at_589_nm_per_μm": 6.1, "efficiency_of_an_ideal_solar_cell_0.5_μm_thick_by_direct_absorption_percent": 25.2}, "measured": ["Measured on SnS (Pnma): electronic permittivity 19 (single crystal, along b, 300 K, oscillator fit to polarised far-infrared reflectivity).", "Measured on SnS (Pnma): electronic permittivity 14 (single crystal, along c, 300 K, oscillator fit to polarised far-infrared reflectivity).", "Measured on SnS (orthorhombic): refractive index 3.6 (single crystal, infrared, extrapolated to zero wavelength, excluding lattice and free-carrier parts, infrared reflection)."], "ground_state": {"method": "r²SCAN+rVV10", "program": "dft", "energy_above_hull_meV_per_atom": 7, "magnetic_order": "none"}, "notes_on_the_results": {"notes": ["Every transition is moved up by 0.22 eV, which makes the least direct gap 1.58 eV, as in HSE06. The band gap in HSE06 is 1.40 eV, and without phonons nothing is absorbed between the two.", "The transition across r²SCAN+rVV10's least direct gap, at a point near k = (0, 1, 0.3), is allowed: its Kane energy 2|p|²/m is 3.43 eV, as a mean over polarisations (0.00 along a, 0.00 along b and 10 along c).", "Some polarisation reaches 1 per μm at 1.58 eV, and at 1.97 eV all of them do, a spread of 0.39 eV. By axis, it is first reached at 1.97 eV along a, 1.75 eV along b and 1.58 eV along c.", "Up to 9 eV, the mean ε₂, smoothed, has peaks of 17 at 3.2 eV and 16 at 4.6 eV.", "Light of 589 nm lies above the direct gap, so the index there is the real part of a complex one, which we haven't tested and which can change fast with the wavelength. The mean index rises by 0.6870 from 656 to 486 nm, for an Abbe number of 4.9, which doesn't count, since the crystal absorbs at or near those wavelengths.", "Sunlight (AM1.5G) offers 33.0 mA/cm² above the band gap of 1.40 eV, of which a film 500 nm thick on a mirror, with no reflection at its front, absorbs 25.1 by direct transitions. With only the radiative loss of a perfect absorber with that gap, a film's efficiency would be 25.2%.", "The remaining notes are on the crystal's structure and ground state.", "The crystal lies 7 meV per atom above another structure of this formula, a measured one (COD 8104281) in space group Pnma.", "At its size, the gap in r²SCAN+rVV10 is typically 20 to 40% too narrow, by our tests, and can be under half the real one."]}, "run_times": {"this_property": ["HSE06 single point with band energies (4 atoms, 300 k-points, bands at 10 k-points): 26 s on 16 vCPUs (AMD EPYC).", "r²SCAN+rVV10 single point with independent-particle optics, 2 runs (4 atoms, 200 k-points): 16 s (1 k-point for the optics, 7 empty bands) and 74 s (19 empty bands) on 4 vCPUs (AMD EPYC).", "Together these used 13 vCPU-minutes."]}}